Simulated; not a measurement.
{"formula": "TbCo2B2", "space_group": "I4/mmm", "property": "plasma frequency and Fermi velocity", "method": {"name": "r²SCAN", "program": "Our DFT code and BoltzTraP2 26.3.1", "known_error": "In our tests on 28 metals, its plasma frequencies missed the measured ones by 13% in the median and were mostly too high, most of all in the magnets Fe and FeSn, at 1.7 and 2.6 times the measured."}, "notes": ["BoltzTraP2 interpolated the bands from 338 irreducible k-points. The sums over the Fermi surface are at 300 K, without spin–orbit coupling. The plasma frequency is Drude's, unscreened. All electrons are taken to have one mean free path λ, which isn't calculated. Correlations that make electrons heavier are left out.", "The remaining notes are on the crystal's structure and ground state.", "Tb is calculated as trivalent, with its 4f electrons held in the core, so their moment and levels are left out. Its PAW file is pslibrary's, regenerated with an added f projector that was set by agreement with VASP."], "caution": "The crystal's structure or ground state is in some doubt; see the notes after the results.", "values": {"plasma_frequency_eV": 4.32, "rms_fermi_velocity_1e5_m_per_s": 5.47, "resistivity_times_mean_free_path_1e-16_ohm_m2": 14.7, "lowest_plasma_frequency_eV": 3.86, "highest_plasma_frequency_eV": 5.13, "resistivity_times_mean_free_path_along_best_axis_1e-16_ohm_m2": 10.1, "resistivity_times_mean_free_path_along_worst_axis_1e-16_ohm_m2": 19.1}, "structure": {"cell": {"a": 3.534, "c": 9.434}, "sites": [["Tb", "2a", 0, 0, 0], ["Co", "4d", 0, 0.5, 0.25], ["B", "4e", 0, 0, 0.3445]], "relaxed_in": "r²SCAN", "starting_structure": "a calculated one from the Materials Project"}, "ground_state": {"method": "r²SCAN", "program": "our DFT code", "energy_above_hull_meV_per_atom": 0, "magnetic_order_without_4f_moments": "none"}, "notes_on_the_results": {"notes": ["The plasma frequency is 3.86 eV in the ab plane and 5.13 along c, with a root mean square of 4.32. On their own k-mesh, these sums have 0.28 states per eV and atom at the Fermi level.", "The resistivity times λ is 19.1 × 10⁻¹⁶ Ω m² in the ab plane and 10.1 along c, with a harmonic mean of 14.7.", "The remaining notes are on the crystal's structure and ground state.", "Learned potentials relaxed some other structures of this formula and put them higher, and DFT didn't calculate them, so one may still be lower."]}, "run_times": {"this_property": ["Our DFT code, r²SCAN single point with band energies, 3 runs (5 atoms, 864 k-points): from 7 s (bands at 117 k-points) to 10 s (bands at 320 k-points) on 4 vCPUs (AMD EPYC), summing to 27 s.", "BoltzTraP2, band interpolation and Boltzmann transport, 2 runs (5 atoms, 5 bands): 5 s (117 irreducible k-points) and 6 s (338 irreducible k-points) on 4 vCPUs (AMD EPYC).", "Together these used 2.5 vCPU-minutes."]}}